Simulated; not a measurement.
{"formula": "Sc6PtAl5", "space_group": "Cmmm", "property": "relaxed structure and formation energy", "method": {"name": "r²SCAN", "program": "dft", "known_error": "On alloys and other crystals with few anions or none in our tests, it missed measured formation enthalpies by 0.05 eV per atom and volumes by 1.5% on average. Its competing phases and elements may have used any of our builds. Put on one zero, their energies agreed within 0.13 meV per atom in nine of ten, but about one magnetic run in fifty ended in another state."}, "notes": ["A learned potential took the relaxation's first steps, and DFT finished it. No distortion of lower symmetry was looked for, except any that an order of spins or orbitals brings, so the crystal may be unstable against one.", "The values with spin–orbit coupling rest on a further run, with no atom moved. All the others leave it out.", "The hull is built from a list of measured and predicted phases of these elements, in the same method. Most of those were relaxed by a learned potential and then loosely by DFT, which in a few left the potential's cell as it was.", "In our tests the cohesive energies of 22 transition metals missed by 0.4 eV per atom on average, and a compound carries its elements' errors in proportion.", "The states at the Fermi level are averaged over about 0.1 eV.", "A label such as Sc1 counts that element's sites, in the structure's order.", "The formation energy is relative to hcp Sc (ferromagnetic in r²SCAN, unlike the real metal; the moments lower that metal by about 40 meV per Sc atom), fcc Pt and fcc Al.", "Our list of phases has no other structure of this formula, so none was compared."], "values": {"formation_energy_eV_per_atom": -0.587, "energy_above_hull_meV_per_atom": 57, "cohesive_energy_eV_per_atom": 4.57, "band_gap_eV": 0.0, "states_at_fermi_level_per_eV_per_atom": 0.54, "unenhanced_sommerfeld_coefficient_mJ_per_K2_per_mol_of_atoms": 1.28, "density_g_per_cm3": 4.37, "volume_Å3_per_atom": 18.97, "magnetic_order": "none", "formation_energy_with_spin_orbit_eV_per_atom": -0.585, "band_gap_with_spin_orbit_eV": 0.0, "states_at_fermi_level_with_spin_orbit_per_eV_per_atom": 0.53, "dimensions_of_bonding": 3, "is_polar": false, "nearest_neighbours_Å": {"Sc–Pt": 2.86, "Sc–Al": 2.88}, "neighbours": {"Sc1": "2 Pt at 2.89 Å, 6 Al (4 at 2.93 and 2 at 2.97 Å) and 6 Sc (1 at 3.26, 4 at 3.34 and 1 at 3.39 Å)", "Sc2": "1 Pt at 2.86 Å, 7 Al at 2.88 to 2.92 Å and 6 Sc at 3.29 to 3.45 Å", "Pt": "8 Sc (4 at 2.86 and 4 at 2.89 Å) and 6 Al (2 at 3.32 and 4 at 3.41 Å)", "Al1": "8 Sc (4 at 2.88 and 4 at 2.93 Å) and 2 Pt at 3.32 Å", "Al2": "8 Sc (4 at 2.90, 2 at 2.91 and 2 at 2.93 Å), 4 Al (2 at 3.31 and 2 at 3.32 Å) and 2 Pt at 3.41 Å", "Al3": "8 Sc (6 at 2.92 and 2 at 2.97 Å) and 6 Al (2 at 3.31, 2 at 3.32 and 2 at 3.41 Å)"}, "lowest_mixture_of_other_formulas": [{"formula": "ScAl", "space_group": "Pbam", "share_of_atoms": 0.75, "formation_energy_eV_per_atom": -0.479, "structure_is_from": "OQMD"}, {"formula": "Sc2Pt", "space_group": "Pnma", "share_of_atoms": 0.125, "formation_energy_eV_per_atom": -1.047, "structure_is_from": "the Materials Project"}, {"formula": "ScPtAl", "space_group": "Pnma", "share_of_atoms": 0.125, "formation_energy_eV_per_atom": -1.232, "structure_is_by_analogy": true}], "energy_above_that_mixture_meV_per_atom": 57}, "structure": {"cell": {"a": 4.775, "b": 14.348, "c": 6.647}, "sites": [["Sc", "4k", 0, 0, 0.2452], ["Sc", "8n", 0, 0.3368, 0.2476], ["Pt", "2b", 0.5, 0, 0], ["Al", "2c", 0.5, 0, 0.5], ["Al", "4i", 0, 0.1699, 0], ["Al", "4j", 0, 0.17, 0.5]], "relaxed_in": "r²SCAN", "before_relaxation": {"source": "a calculated one from the Alexandria database", "space_group": "Cmmm", "cell": {"a": 4.801, "b": 14.434, "c": 6.61}, "sites": [["Sc", "4k", 0, 0, 0.2463], ["Sc", "8n", 0, 0.3364, 0.2481], ["Pt", "2b", 0.5, 0, 0], ["Al", "2c", 0.5, 0, 0.5], ["Al", "4i", 0, 0.1694, 0], ["Al", "4j", 0, 0.1696, 0.5]]}}, "notes_on_the_results": {"notes": ["No lower state came from starting with parallel spins."]}, "run_times": {"relaxation_and_ground_state": ["The learned potential PET-MAD, first guess at the structure, which DFT may not use (12 atoms): 14 s on 4 vCPUs (AMD EPYC).", "r²SCAN single point, 5 runs (12 atoms): from 10 s (144 k-points, light settings) to 23 s (384 k-points) on 4 vCPUs (AMD EPYC), summing to 89 s.", "r²SCAN relaxation (12 atoms, 162 k-points, 5 steps): 12 s on 16 vCPUs (AMD EPYC).", "r²SCAN single point with band energies (12 atoms, 192 k-points, bands at 190 k-points): 10 s on 16 vCPUs (AMD EPYC).", "r²SCAN single point with density of states (12 atoms, 72 k-points, 576-point k-mesh for the density of states): 9 s on 16 vCPUs (AMD EPYC).", "r²SCAN+SOC single point with density of states (12 atoms, 72 k-points, 576-point k-mesh for the density of states): 28 s on 16 vCPUs (AMD EPYC).", "Together these used 23 vCPU-minutes."]}}